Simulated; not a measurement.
{"formula": "Mg6MnSe8", "space_group": "Fm-3m", "property": "lattice thermal conductivity", "of": {"temperature_K": 300}, "method": {"name": "the phonons' Boltzmann equation with three-phonon, four-phonon and isotope scattering but none by spins, and wave-like tunnelling between branches, on forces from r²SCAN", "program": "The DFT code, phono3py 4.13 and FourPhonon 1.3, with our own scripts for the force constants", "known_error": "In our test of r²SCAN near 300 K on 44 crystals that are bonded in three dimensions, it lay typically 13% above single crystals' measured values and 50% above polycrystals', and one in ten was off by a factor of 2. None of those was a metal or a magnet, or held hydrogen."}, "notes": ["The crystal is taken as perfectly ordered, and any mixing of its elements on one kind of site, as in a solid solution, would usually lower the conductivity, and greatly if their masses differ widely.", "The conductivity is a mean over directions, for the perfect lattice as it is at 0 K, whether or not that survives to this temperature.", "The strongest bonds set the cubic forces' share, which says little of a loosely held atom.", "The carriers' medians are weighted by the heat that each mode carries, and that of the free path needn't be the product of the other two. These medians follow whichever modes still carry the heat, so more scattering can raise them.", "Branches are counted from the lowest at each wavevector.", "The phonons' mesh has 729 wavevectors, and a listed mode's share of the heat is that of all its equivalent wavevectors together. The modes nearest Γ also stand for the longer waves that the mesh misses, so their shares, and those of the lowest frequencies, depend on the mesh.", "Tunnelling between branches is in the conductivity, and is left out of the shares of the heat and of the medians.", "An element's sites are numbered in the order in which the structure lists them.", "The heat capacity and the diffusivity too are the vibrations' alone.", "Wavevectors q are in the reciprocal axes of the conventional cell.", "The remaining notes are on the crystal's structure and ground state.", "r²SCAN can choose the wrong magnetic order, or give one to a crystal that really has none."], "caution": "Some of these results are doubtful; see the notes after them.", "values": {"conductivity_W_per_m_K": 3.7, "isotopically_pure_conductivity_W_per_m_K": 3.8, "conductivity_in_100_nm_grains_W_per_m_K": 2.7, "frequency_below_which_heat_is_carried_in_100_nm_grains_cm-1": {"50%": 71, "90%": 157}, "percent_of_heat_by_the_lowest_three_branches_in_100_nm_grains": 57, "lattice_thermal_diffusivity_mm2_per_s": 2.0, "isochoric_heat_capacity_MJ_per_m3_K": 1.83, "heat_carriers": {"median_free_path_nm": 24, "median_speed_km_per_s": 2.4, "median_lifetime_ps": 9.4, "percent_of_heat_capacity_that_carries_half_the_heat": 1.4}, "frequency_below_which_heat_is_carried_cm-1": {"50%": 56, "90%": 147}, "percent_of_heat_by_frequency_cm-1": {"0 to 20": 10, "20 to 40": 20, "40 to 60": 24, "60 to 80": 15, "80 to 100": 6, "100 to 120": 6, "120 to 140": 7, "140 to 160": 6, "160 to 180": 2, "over 180": 4}, "percent_of_heat_by_branch": {"1": 24, "2": 21, "3": 24, "4": 3, "5": 2, "6": 1, "7 to 45": 26}, "modes_that_carry_the_most_heat": [{"branch": 3, "at": "q = (1/9, 1/9, 1/9)", "equivalent_wavevectors": 8, "frequency_cm-1": 29, "speed_km_per_s": 4.8, "lifetime_ps": 47, "percent_of_heat": 8.4}, {"branch": 1, "at": "q = (2/9, 2/9, 0)", "equivalent_wavevectors": 12, "frequency_cm-1": 28, "speed_km_per_s": 2.8, "lifetime_ps": 60, "percent_of_heat": 4.4}, {"branch": 2, "at": "q = (2/9, 0, 0)", "equivalent_wavevectors": 6, "frequency_cm-1": 20, "speed_km_per_s": 2.8, "lifetime_ps": 98, "percent_of_heat": 4.1}, {"branch": 1, "at": "q = (2/9, 0, 0)", "equivalent_wavevectors": 6, "frequency_cm-1": 20, "speed_km_per_s": 2.8, "lifetime_ps": 98, "percent_of_heat": 4.1}, {"branch": 1, "at": "q = (4/9, 2/9, 0)", "equivalent_wavevectors": 24, "frequency_cm-1": 43, "speed_km_per_s": 2.6, "lifetime_ps": 36, "percent_of_heat": 3.4}, {"branch": 3, "at": "q = (1/3, 1/9, 1/9)", "equivalent_wavevectors": 24, "frequency_cm-1": 53, "speed_km_per_s": 4.1, "lifetime_ps": 9.5, "percent_of_heat": 2.6}, {"branch": 3, "at": "q = (2/9, 2/9, 0)", "equivalent_wavevectors": 12, "frequency_cm-1": 46, "speed_km_per_s": 4.3, "lifetime_ps": 14, "percent_of_heat": 2.3}, {"branch": 3, "at": "q = (2/9, 2/9, 2/9)", "equivalent_wavevectors": 8, "frequency_cm-1": 56, "speed_km_per_s": 4.3, "lifetime_ps": 19, "percent_of_heat": 1.9}], "heat_capacity_weighted_anharmonic_linewidth_percent_of_frequency": 2.1, "cubic_forces_at_classical_thermal_displacements_percent_of_harmonic": 21, "four_phonon_percent_of_heat_carrying_phonons_scattering": 7, "tunnelling_percent_of_conductivity": 9}, "structure": {"cell": {"a": 10.858}, "sites": [["Mg", "24d", 0, 0.25, 0.25], ["Mn", "4a", 0, 0, 0], ["Se", "8c", 0.25, 0.25, 0.25], ["Se", "24e", 0.2344, 0, 0]], "relaxed_in": "r²SCAN", "starting_structure": "a calculated one from the Alexandria database"}, "ground_state": {"method": "r²SCAN", "program": "dft", "energy_above_hull_meV_per_atom": 29, "magnetic_order": "antiferromagnetic"}, "notes_on_the_results": {"notes": ["The force constants were fitted to the forces in 20 randomly displaced supercells, without the long-range forces of Born charges, which couldn't be calculated.", "The forces are those of the antiferromagnetic state that was calculated, at 0 K. Its spins then have less symmetry than the crystal, so the fit averages the force constants over their domains, and misses the harmonic forces by 1.5%. Heat that the spins carry is left out, and so is their scattering of phonons. That scattering would lower the lattice's part, above all where the spins are disordered. In our test at 300 K, MnF₂, MnO and MnTe, and NiO and Fe₂O₃ with a U, came out at 0.7 to 1.4 times their measured conductivities, but Cr₂O₃ at 3.4 times.", "The conductivity would be 8% higher without four-phonon scattering, and 1% higher in the relaxation-time approximation.", "Our own correction for the longest sound waves, which phono3py's mesh samples poorly, gives 9% of the conductivity.", "The grains' walls are taken to scatter every phonon. The conductivity in grains includes 0.32 W/(m K) of tunnelling, which was calculated again with the walls' scattering added to the modes' widths.", "Tunnelling isn't calculated again for the mean values without four-phonon scattering and with one isotope of each element, but is held at 0.32 W/(m K).", "By the fitted force constants, the lowest optical mode at Γ is 85 cm⁻¹, with 66% of its kinetic energy on Se (66% on Se2) and 34% on Mg; and the lowest mode of the waves that double the cell, at L, is 60 cm⁻¹, moving the atoms mostly across the wavevector, with 80% of its kinetic energy on Se (70% on Se2 and 10% on Se1) and 12% on Mn. A mode can be low because its atoms are heavy, so these shares needn't show which atom is held most loosely.", "A separate calculation of its harmonic spectrum, by frozen waves, found no imaginary mode at its own wavevectors.", "The remaining notes are on the crystal's structure and ground state.", "Without a U, the gap in r²SCAN of a compound with moments on an open d shell can be several times too narrow."]}, "run_times": {"this_property": ["Drawing of randomly displaced supercells: 1 s on 4 vCPUs (AMD EPYC).", "r²SCAN single point, 24 runs (spin-polarised): from 92 s (90 atoms, 18 k-points) to 5.0 min (150 atoms, 18 k-points) on 16 vCPUs (AMD EPYC), summing to 70 min.", "PBEsol+U single point, 6 runs (30 atoms, 3×3×3 k-mesh, spin-polarised): 25 to 38 s each on 4 vCPUs (AMD EPYC), summing to 3.0 min.", "PBEsol+U single point (30 atoms, 150 k-points, spin-polarised): 34 s on 16 vCPUs (AMD EPYC).", "PBEsol+U search for the lowest filling of the orbitals (30 atoms, 4 k-points, spin-polarised, light settings): 47 s on 4 vCPUs (AMD EPYC).", "PBEsol+U relaxation, 2 runs (30 atoms, spin-polarised): 23 s (64 k-points, 3 steps) and 27 s (36 k-points, 7 steps) on 16 vCPUs (AMD EPYC).", "PBEsol+U single point with band energies (30 atoms, 150 k-points, bands at 61 k-points, spin-polarised): 64 s on 16 vCPUs (AMD EPYC).", "phono3py and FourPhonon, phonon Boltzmann transport with three-phonon scattering and randomly sampled four-phonon processes, after a fit of force constants to given forces (15 atoms, 729 three-phonon q-points): 2.8 min on 16 vCPUs (Intel Xeon).", "Together these used 20 vCPU-hours."]}}